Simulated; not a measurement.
{"formula": "SrAgSbTe3", "space_group": "P2_1/m", "property": "electric field gradients and quadrupole couplings", "method": {"name": "r²SCAN+rVV10", "program": "dft", "known_error": "In our tests on 74 crystals, 83 quadrupole couplings of various elements lay typically 10% from the measured ones, and within 25% four times in five, though small ones can be far off."}, "notes": ["The gradients are for atoms at rest. Vzz is the tensor's principal value of largest size. A coupling is the size of eQVzz/h, for the isotope's tabulated quadrupole moment Q (Stone, IAEA, INDC(NDS)-0833, 2021). A site's number counts its element's sites in the structure's order.", "Spin–orbit coupling is left out, which can move the gradients at and beside Sb and Te. In our tests it moved some heavy elements' by next to nothing, and Bi's in Bi₂Se₃ by over half.", "The remaining notes are on the crystal's structure and ground state.", "r²SCAN+rVV10 puts Cu's and Ag's filled d levels too high, so such a compound's gap is typically 0.6 to 1.1 eV too narrow, and can close.", "With spin–orbit coupling a gap in r²SCAN+rVV10 is usually too narrow, so it needn't be nearer the real one than the gap without."], "structure": {"cell": {"a": 8.946, "b": 4.425, "c": 9.771, "beta": 102.9}, "sites": [["Ag", "2e", 0.0739, 0.25, 0.0805], ["Sr", "2e", 0.1842, 0.25, 0.7567], ["Sb", "2e", 0.6702, 0.25, 0.6494], ["Te", "2e", 0.1037, 0.25, 0.383], ["Te", "2e", 0.5672, 0.25, 0.337], ["Te", "2e", 0.7433, 0.25, 0.9798]], "relaxed_in": "r²SCAN+rVV10", "starting_structure": "a calculated one from the Alexandria database"}, "values": {"sites": {"Ag": {"Vzz_1e21_V_per_m2": 3.28, "asymmetry": 0.06}, "Sr": {"Vzz_1e21_V_per_m2": 2.59, "asymmetry": 0.12, "isotope": "87Sr", "quadrupole_coupling_size_MHz": 19.1, "highest_NQR_line_MHz": 3.18}, "Sb": {"Vzz_1e21_V_per_m2": -6.08, "asymmetry": 0.12, "Vzz_axis": "towards a neighbouring Te", "isotope": "121Sb", "quadrupole_coupling_size_MHz": 79.8, "highest_NQR_line_MHz": 23.9}, "Te1": {"Vzz_1e21_V_per_m2": -17.1, "asymmetry": 0.16}, "Te2": {"Vzz_1e21_V_per_m2": 4.75, "asymmetry": 0.24}, "Te3": {"Vzz_1e21_V_per_m2": -13.1, "asymmetry": 0.7}}}, "ground_state": {"method": "r²SCAN+rVV10", "program": "dft", "energy_above_hull_meV_per_atom": 42, "magnetic_order": "none"}, "notes_on_the_results": {"notes": ["By Löwdin's projections, Sb's p orbital along the axis of Vzz holds 0.90 electrons, and the two across it 0.86 each on average. These counts move charge from anions to cations, so they compare only between sites with like neighbours, and to about 0.03 electron. In our tests an imbalance of under 0.2 electron followed the gradient poorly."]}, "run_times": {"this_property": ["r²SCAN+rVV10 single point with electric field gradients (12 atoms, 100 k-points): 11 s on 16 vCPUs (AMD EPYC).", "r²SCAN+rVV10 single point (12 atoms, 100 k-points): 17 s on 16 vCPUs (AMD EPYC).", "Together these used 7.5 vCPU-minutes."]}}